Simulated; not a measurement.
{"what": "Decomposition of CH3NCCH2 in the gas", "formula": "C3H5N", "about": "The first step by which one uncharged molecule falls into two, in the gas, which competes with atomic layer deposition. Routes of several steps, chains of radicals, reactions between molecules and those on surfaces weren't searched, and any of them can be far faster. The molecule is a precursor, a co-reactant or a possible by-product of a cycle that deposits a conductor, and may never have been made. Formulas show which atoms are joined, and no multiple bonds.", "method": {"program": "The DFT code, in Gaussian basis sets, with all electrons and scalar relativity (X2C), but for the values that are marked as in plane waves.", "search": "The learned potential OrbMol-v2 searched each species' shapes, conformers and spins. It also ranked the breaking of every bond outside a ring, and the usual eliminations, in which an atom or group moves through a ring of up to six to another that then leaves. It sought the saddles of up to six with low products. DFT followed the loss of each ligand from a metal, and what the potential found likeliest of the rest. Retro-ene steps, those that break two bonds of a ring, and most within one alkyl group weren't searched.", "structures": "The lowest few forms of each low spin, and the saddles, were relaxed in PBE0-D3(BJ), which also gave the harmonic vibrations. That used x2c-TZVPPall on C and H, and the energies' basis on other atoms.", "energies": "Single points on those structures, each with a search for lower electronic states, in x2c-TZVPPall (quadruple zeta from K on) with added diffuse functions, and with no counterpoise correction. Open shells are unrestricted, and so is a singlet where that lowers it. Each species has the spin that is lowest in ωB97M-V, which is the main method, and a saddle has the molecule's. ωB97M(2) is a double hybrid, which can fail badly for a partly filled d shell.", "CCSD(T)": "On restricted Hartree–Fock orbitals, in x2c-TZVPPall, plus MP2's change on going to x2c-QZVPPall with added diffuse functions. Hf to Hg instead have cc-pwCVTZ-PP and cc-pwCVQZ-PP, with core potentials. The valence is correlated, with any shells just under it. It isn't extrapolated to a complete basis.", "plane_waves": "Four functionals that are used on metals' surfaces are shown for comparison, and enter no rate. They are PAW single points on the same structures and spins, with 10 Å or more between periodic images, and cutoffs centred on 510 or 570 eV. RPBE has no dispersion, and optB88-vdW is close kin to rev-vdW-DF2, so their agreement shows little.", "thermal_terms": "An ideal gas of rigid rotors with unscaled harmonic vibrations, in one conformer. The entropy of modes under about 100 cm⁻¹ is damped by Grimme's formula. All the methods share these terms, and the spin–orbit shift.", "charges_and_bond_orders": "Intrinsic charges come from the DFT code's own form of intrinsic atomic orbitals, and bond orders are Wiberg–Mayer indices in similar orbitals.", "rates": "A channel with a saddle has transition-state theory's rate, with no tunnelling. One without is a rough ceiling, as no path was calculated: the equilibrium constant, times the rate at which its products would rejoin at every collision of hard spheres 5 Å across. That ceiling and kT/h cap every channel. A barrier to rejoining, a change of spin or the need to line up can make the real rate lower by powers of ten. Each is then slowed to 100 Pa of N2 by Lindemann and Hinshelwood's formula, with strong collisions and harmonic states. They're forward rates alone, and an error of 10 kJ/mol changes one 8-fold at 300 °C. The shared entropies' error can be tenfold too, and isn't in the spread."}, "check_against_measurements": "On 36 measured main-group bond enthalpies (nearly all to H, halogens or alkyls, and none of them to Ga or In), ωB97M-V is off by a mean of 10 kJ/mol (3.1%), and passes the marks that were set beforehand. Against 5 measured rates of silanes' and aluminium alkyls' eliminations at high pressure, the rates were off by a mean factor of 18.1 in ωB97M-V, 19.8 in PBE0-D3(BJ) and 86.0 in r²SCAN-D4. As free-energy barriers, in ωB97M-V, 8 differences between them of over 0.2 eV (0.68 on average) were 29% off, and 100% had the right sign. So ωB97M-V missed our pass mark (tenfold, with differences under 50% off and 85% right in sign). No transition metal's rate was checked, nor the slowing at low pressure.", "searched": {"starts_of_the_molecule": 32, "channels_ranked_by_the_learned_potential": 5, "saddles_sought": 0, "saddles_that_it_found": 0}, "doubts": ["A molecule with a ring or a multiple bond often falls apart fastest by a shift of hydrogen, a retro-ene step or its ring's opening, which the total lacks."], "channels": [{"reaction": "CH3NCCH2 → CH2CN + CH3", "how": "a covalent bond breaks", "products_less_the_molecule": {"enthalpy_at_298_K_kJ_per_mol": {"ωB97M-V": 228.2, "PBE0-D3(BJ)": 228.5, "r²SCAN-D4": 202.2, "ωB97M(2)": 223.9, "CCSD(T)": 213.6}, "agreement": "They agree on its sign, and span 26 kJ/mol, or 12% of ωB97M-V's.", "the_same_in_plane_waves": {"rev-vdW-DF2": 237.3, "r²SCAN+rVV10": 203.7, "optB88-vdW": 226.1, "RPBE": 203.5}, "PBE0-D3(BJ)_entropy_at_298_K_and_1_bar_J_per_mol_K": 154}, "ceiling_on_the_forward_rate_at_300_°C": {"log10_per_s_in_100_Pa_of_N2": {"ωB97M-V": -4.4, "PBE0-D3(BJ)": -4.4, "r²SCAN-D4": -2.6, "ωB97M(2)": -4.1, "CCSD(T)": -3.4}, "in_ωB97M-V": {"at_high_pressure": {"log10_per_s": -2.6, "Arrhenius_energy_kJ_per_mol": 229, "log10_of_the_prefactor_per_s": 18.3}, "log10_of_the_share_of_10_Pa_of_this_reactant_that_this_step_alone_would_split_at_equilibrium": -4.3}}}], "these_channels_together": {"conditions": "10 Pa of the vapour in 100 Pa of N2. In ωB97M-V at 300 °C the fastest is CH3NCCH2 → CH2CN + CH3, which has only a ceiling. It's for single molecules, with no oligomer counted.", "fastest_of_them_at_300_°C": "the same in every method", "log10_of_the_ceiling_on_the_forward_rate_per_s": {"100 °C": {"ωB97M-V": -14.7, "PBE0-D3(BJ)": -14.7, "r²SCAN-D4": -11.6, "ωB97M(2)": -14.1, "CCSD(T)": -12.9}, "200 °C": {"ωB97M-V": -8.4, "PBE0-D3(BJ)": -8.4, "r²SCAN-D4": -6.1, "ωB97M(2)": -8.0, "CCSD(T)": -7.1}, "300 °C": {"ωB97M-V": -4.4, "PBE0-D3(BJ)": -4.4, "r²SCAN-D4": -2.6, "ωB97M(2)": -4.1, "CCSD(T)": -3.4}, "400 °C": {"ωB97M-V": -1.7, "PBE0-D3(BJ)": -1.7, "r²SCAN-D4": -0.3, "ωB97M(2)": -1.4, "CCSD(T)": -0.9}}, "spread_across_methods_in_powers_of_ten": {"100 °C": 3.1, "200 °C": 2.3, "300 °C": 1.8, "400 °C": 1.4}, "°C_at_which_the_ceiling_on_the_forward_rate_reaches_0.01_per_s": {"ωB97M-V": 385, "PBE0-D3(BJ)": 385, "r²SCAN-D4": 325, "ωB97M(2)": 375, "CCSD(T)": 350}, "°C_at_which_CH3NCCH2 → CH2CN + CH3_alone_would_split_1%_of_10_Pa_of_its_reactant_at_equilibrium": {"ωB97M-V": 460, "PBE0-D3(BJ)": 460, "r²SCAN-D4": 375, "ωB97M(2)": 445, "CCSD(T)": 415}}, "species": [{"species": "CH3NCCH2", "spin_in_ωB97M-V": "singlet", "in_PBE0-D3(BJ)": {"bond_lengths_Å": {"C–H": [1.08, 1.09], "C–C": [1.31], "C–N": [1.21, 1.45]}, "dipole_moment_D": 1.37, "highest_filled_level_eV": -6.63, "orbital_gap_eV": 6.44, "zero_point_energy_kJ_per_mol": 190.5, "entropy_at_298_K_J_per_mol_K": 288, "atoms_Å": "C 0.000 0.000 0.000; H -0.003 0.188 -1.064; H 0.878 -0.429 0.461; C -1.052 0.285 0.723; N -2.053 0.473 1.378; C -2.356 1.715 2.056; H -3.309 2.093 1.684; H -2.479 1.511 3.121; H -1.584 2.476 1.918"}}, {"species": "CH2CN", "spin_in_ωB97M-V": "doublet", "in_PBE0-D3(BJ)": {"bond_lengths_Å": {"C–H": [1.08], "C–C": [1.38], "C–N": [1.17]}, "atoms_Å": "C 0.000 0.000 0.000; H 0.649 0.857 0.109; H -0.564 -0.137 -0.911; C -0.109 -0.915 1.022; N -0.201 -1.690 1.887"}}, {"species": "CH3", "spin_in_ωB97M-V": "doublet", "in_PBE0-D3(BJ)": {"bond_lengths_Å": {"C–H": [1.08]}, "atoms_Å": "C 0.000 0.000 0.000; H 0.208 0.568 0.894; H -0.318 -1.029 0.076; H 0.110 0.460 -0.970"}}], "relaxed_again_in_plane_waves": {"method": "From the same search, relaxed in rev-vdW-DF2 with the spin held, and with vibrations by finite differences. Its entropy is harmonic, at 1 bar, with softer modes raised to 50 cm⁻¹.", "species": [{"species": "CH3NCCH2", "in_rev-vdW-DF2": {"spin": "singlet", "entropy_at_298_K_J_per_mol_K": 291, "wavenumbers_cm⁻¹_(imaginary_as_negative)": "130 206 357 542 588 659 863 963 1097 1097 1225 1385 1408 1437 1450 2082 2929 3010 3019 3075 3158"}}]}, "run_times": ["search over shapes, conformers and spins, with the learned potential OrbMol-v2, 3 runs (4 to 9 atoms): 12 to 30 s each on 4 vCPUs (AMD EPYC).", "rev-vdW-DF2 relaxations and vibrations in plane waves, in the DFT code (9 atoms): 738 s on 8 vCPUs (AMD EPYC).", "single points in four functionals in plane waves, in the DFT code, 4 runs (4 to 9 atoms): 67 to 132 s each on 8 vCPUs (AMD EPYC).", "PBE0-D3(BJ) relaxations and vibrations, in the DFT code, 3 runs (4 to 9 atoms): 8 to 54 s each on 4 vCPUs (AMD EPYC).", "single points in four functionals, with PBE0's charges and bond orders, in the DFT code, 3 runs (4 to 9 atoms): 8 to 26 s each on 4 vCPUs (AMD EPYC).", "survey of the ways to fall apart, with the learned potential OrbMol-v2 (9 atoms): 27 s on 4 vCPUs (AMD EPYC).", "CCSD(T) in a triple-zeta basis, and MP2 in a quadruple-zeta one, in the DFT code (9 atoms): 17 s on 8 vCPUs (AMD EPYC).", "CCSD(T) in a triple-zeta basis, and MP2 in a quadruple-zeta one, in the DFT code, 2 runs (4 to 5 atoms): 4 to 13 s each on 4 vCPUs (AMD EPYC)."]}